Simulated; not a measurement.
{"formula": "C3H6F3O3SSe2", "space_group": "P-1", "property": "spin–orbit splittings at the band edges", "method": {"name": "r²SCAN with spin–orbit coupling", "program": "dft", "known_error": "In our tests on 11 semiconductors with no atom heavier than tellurium, r²SCAN's split-off energies were typically 5% under the measured ones (in Carrier and Wei, arXiv:cond-mat/0403409), while its gaps are usually too narrow, and its spin splittings have had only one test against measurement (Sakano et al., arXiv:1205.3005)."}, "notes": ["The bands, and so the gap, were made self-consistent with spin–orbit coupling, with no atom moved.", "The crystal has an inversion, which with time reversal keeps every level twofold, so no band's spins are split.", "Coordinates of k are in the reciprocal axes of the conventional cell."], "caution": "The crystal's structure or ground state is in some doubt; see the notes after the results.", "structure": {"cell": {"a": 7.173, "b": 7.363, "c": 9.65, "alpha": 76.43, "beta": 75.63, "gamma": 64.36}, "sites": [["C", "2i", 0.0919, 0.4931, 0.2891], ["C", "2i", 0.1732, 0.7815, 0.7989], ["C", "2i", 0.3649, 0.8337, 0.4322], ["H", "2i", 0.0741, 0.4735, 0.6979], ["H", "2i", 0.0674, 0.8585, 0.7208], ["H", "2i", 0.1178, 0.6148, 0.3161], ["H", "2i", 0.1768, 0.3464, 0.3488], ["H", "2i", 0.2564, 0.8718, 0.8056], ["H", "2i", 0.2807, 0.6289, 0.7773], ["O", "2i", 0.2622, 0.8776, 0.1833], ["O", "2i", 0.3681, 0.3101, 0.792], ["O", "2i", 0.4691, 0.0596, 0.2026], ["Se", "2i", 0.0089, 0.2351, 0.0159], ["Se", "2i", 0.2219, 0.4669, 0.0878], ["S", "2i", 0.4406, 0.8697, 0.2335], ["F", "2i", 0.206, 1.0033, 0.4749], ["F", "2i", 0.3008, 0.6801, 0.4768], ["F", "2i", 0.4753, 0.208, 0.5015]], "relaxed_in": "r²SCAN+rVV10", "starting_structure": "a measured one from the Crystallography Open Database"}, "values": {"r²SCAN_gap_without_the_coupling_eV": 1.5, "r²SCAN_gap_with_the_coupling_eV": 1.51, "valence_top_at": "zone-boundary point k = (0, 0, 0.5)", "conduction_bottom_at": "Γ", "valence_spin_splitting_meV": 0, "valence_spin_splitting_coefficient_α_eV_Å": 0, "conduction_spin_splitting_meV": 0, "conduction_spin_splitting_coefficient_α_eV_Å": 0}, "ground_state": {"method": "r²SCAN+rVV10", "program": "dft", "energy_above_hull_meV_per_atom": 272, "magnetic_order": "none"}, "notes_on_the_results": {"notes": ["Without the coupling, neither edge is a threefold level that lies clear of the other bands, so no split-off energy is given.", "The remaining notes are on the crystal's structure and ground state.", "In our tests on crystals of molecules, so narrow a gap in r²SCAN+rVV10 was typically 25 to 40% narrower than HSE06's, which may itself be too narrow."]}, "run_times": {"this_property": ["r²SCAN single point, 2 runs (36 atoms): 12 s (24 k-points) and 16 s (100 k-points) on 16 vCPUs.", "r²SCAN single point with band energies, 2 runs (36 atoms, 24 k-points): 18 s (bands at 44 k-points) and 20 s (bands at 113 k-points) on 16 vCPUs.", "r²SCAN+SOC single point with band energies (36 atoms, 24 k-points, with a search for the band edges over many further k-points): 17 s on 16 vCPUs (AMD EPYC).", "Together these used 22 vCPU-minutes."]}}